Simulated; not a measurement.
{"formula": "CsYGeBr6", "space_group": "P312", "property": "orbital make-up of the electronic states", "method": {"name": "r²SCAN+rVV10, with Löwdin's projections of the states", "program": "our DFT code", "known_error": "In our tests on 61 crystals, our DFT code and VASP agreed within 0.05 eV on a centre and 1 point on a share nine times in ten, but another choice of orbitals often changes a share by 10 to 60% of itself, and typically moves a centre by 0.1 eV, or by 0.3 for an early metal's d and 0.7 for a metal's p."}, "notes": ["Our DFT code projects the states on free atoms' orbitals, made orthogonal by Löwdin's method, and our own script averages over energy, so counts and shares are approximate.", "A shell's centre is the mean energy of the middle 80% of its filled states, over all its element's atoms, and its marks are the means around their 10% and 90% points. Its count includes its share of the bonds, so a formally empty shell has one too.", "Energies are from the valence-band top, and states are counted down to −17 eV. A shell may have gaps between its marks, so its centre is a mean and needn't be a level. Weight in a distant band can pull a mark far out, and the centre too.", "The shares of the highest filled and the lowest empty state are means over any states that are degenerate with them. Those within 0.3 eV can differ, since a flatter band nearby can outweigh that state.", "The rest of the states lies in shells that aren't named, such as most elements' outer s, or in no orbital, as between the atoms. Most metals' empty p shells aren't projected on, so their neighbours' counts and shares take in part of that weight.", "The empty d shell of Cs isn't projected on, so the other atoms' shares take in part of that weight.", "The d shell of Y is wide enough to take in part of the neighbours' states, so its weight in the filled states can be too high.", "These states are calculated without spin–orbit coupling, which would split Br 4p and Cs 5p.", "The remaining notes are on the crystal's structure and ground state.", "The gap of a halide in r²SCAN+rVV10 is typically 25 to 35% too narrow, by our tests."], "structure": {"cell": {"a": 7.22, "c": 7.917}, "sites": [["Cs", "1a", 0, 0, 0], ["Y", "1d", "1/3", "2/3", 0.5], ["Ge", "1f", "2/3", "1/3", 0.5], ["Br", "6l", 0.0003, 0.3713, 0.296]], "relaxed_in": "r²SCAN+rVV10", "starting_structure": "a calculated one from the Alexandria database"}, "values": {"filled_shells": {"Cs 5p": {"electrons_per_atom": 6.0, "centre_eV": -7.12, "lower_mark_eV": -7.3, "upper_mark_eV": -7.0}, "Y 4d": {"electrons_per_atom": 1.7, "centre_eV": null, "lower_mark_eV": null, "upper_mark_eV": -1.3}, "Ge 4s": {"electrons_per_atom": 2.0, "centre_eV": -5.69, "lower_mark_eV": -8.5, "upper_mark_eV": 0.0}, "Ge 4p": {"electrons_per_atom": 1.6, "centre_eV": null, "lower_mark_eV": null, "upper_mark_eV": -2.3}, "Br 4p": {"electrons_per_atom": 5.4, "centre_eV": -1.87, "lower_mark_eV": -3.1, "upper_mark_eV": -1.0}}, "shares_within_0.3_eV_of_the_valence_band_top_percent": {"Br 4p": 71, "Ge 4s": 24, "Y 4d": 3, "the rest": 2}, "shares_within_0.3_eV_of_the_conduction_band_bottom_percent": {"Y 4d": 48, "Ge 4p": 36, "Br 4p": 9, "the rest": 7}, "shares_of_the_highest_filled_state_percent": {"Br 4p": 73, "Ge 4s": 24, "Y 4d": 2, "the rest": 1}, "shares_of_the_lowest_empty_state_percent": {"Ge 4p": 52, "Y 4d": 28, "Br 4p": 10, "the rest": 11}}, "ground_state": {"method": "r²SCAN+rVV10", "program": "our DFT code", "energy_above_hull_meV_per_atom": 44, "magnetic_order": "none"}, "notes_on_the_results": {"notes": ["Part of Y 4d lies far down, among the s bands, which pull its lower mark down to −13.6 eV, and can pull its centre too, which comes out at −3.37 eV, so neither is given as a value.", "Part of Ge 4p lies far down, among the s bands, which pull its lower mark down to −13.7 eV, and can pull its centre too, which comes out at −4.08 eV, so neither is given as a value.", "The highest energy at which Cs 5p holds most of the states is −7.05 eV, with no empty range between that and the next filled states."]}, "run_times": {"this_property": ["Our DFT code, r²SCAN+rVV10 single point with density of states (9 atoms, 4×4×4 k-mesh, 567-point k-mesh for the density of states): 46 s on 16 vCPUs (Intel Xeon)."]}}